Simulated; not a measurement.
{"formula": "CsMgI3", "space_group": "P6_3/mmc", "property": "band gap", "method": {"name": "HSE06, without phonons or spin–orbit coupling, but for the values that name the coupling", "program": "dft", "known_error": "In our tests on ten ionic halides to which it gave 4 to 6 eV, HSE06 was 1.1 to 2.6 eV narrower than the measured band gap."}, "notes": ["HSE06's band edges were sought on its k-mesh, at points where the ground state's bands lie at or near their edges, and where its own levels pointed to a narrower gap. So a place that symmetry doesn't fix is usually taken from those bands, and is only rough.", "The change that spin–orbit coupling makes to the gap is from HSE06 made self-consistent with it.", "Coordinates of k are in the reciprocal axes of the conventional cell."], "caution": "The crystal's structure or ground state is in some doubt; see the notes after the results.", "values": {"band_gap_eV": 4.05, "gap_type": "indirect", "valence_top_at": "Γ", "conduction_bottom_at": "near k = (0, 0, 0.28)", "least_direct_gap_eV": 4.18, "least_direct_gap_at": "near k = (0, 0, 0.22)", "band_gap_with_spin_orbit_eV": 3.94, "gap_type_with_spin_orbit": "indirect, but nearly direct", "least_direct_gap_with_spin_orbit_eV": 3.97}, "measured": ["Measured: band gap 4.8 eV (CsNiCl3 type, approximate value)."], "structure": {"cell": {"a": 8.164, "c": 6.942}, "sites": [["Cs", "2c", "1/3", "2/3", 0.25], ["Mg", "2a", 0, 0, 0], ["I", "6h", 0.8347, 0.6694, 0.25]], "relaxed_in": "r²SCAN+rVV10", "starting_structure": "a calculated one from the Materials Project"}, "ground_state": {"method": "r²SCAN+rVV10", "program": "dft", "energy_above_hull_meV_per_atom": 0, "band_gap_eV": 3.63, "band_gap_with_spin_orbit_eV": 3.54, "magnetic_order": "none"}, "notes_on_the_results": {"notes": ["At their nearest, the two edges' k-points lie 0.25 Å⁻¹ apart.", "The remaining notes are on the crystal's structure and ground state.", "Learned potentials relaxed some other structures of this formula and put them higher, and DFT didn't calculate them, so one may still be lower."]}, "run_times": {"this_property": ["HSE06 single point with band energies, 2 runs (10 atoms): 9 s (12 k-points, bands at 2 k-points) and 27 s (3×3×3 k-mesh, bands at 5 k-points) on 16 vCPUs.", "HSE06+SOC single point with band energies (10 atoms, 12 k-points, bands at 2 k-points): 61 s on 32 vCPUs (AMD EPYC).", "Together these used 42 vCPU-minutes."]}}